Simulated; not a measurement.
{"formula": "C10H4O9Sr2", "space_group": "C2/c", "property": "orbital make-up of the electronic states", "method": {"name": "r²SCAN+rVV10, with Löwdin's projections of the states", "program": "our DFT code", "known_error": "In our tests on 61 crystals, our DFT code and VASP agreed within 0.05 eV on a centre and 1 point on a share nine times in ten, but another choice of orbitals often changes a share by 10 to 60% of itself, and typically moves a centre by 0.1 eV, or by 0.3 for an early metal's d and 0.7 for a metal's p."}, "notes": ["Our DFT code projects the states on free atoms' orbitals, made orthogonal by Löwdin's method, and our own script averages over energy, so counts and shares are approximate.", "A shell's centre is the mean energy of the middle 80% of its filled states, over all its element's atoms, and its marks are the means around their 10% and 90% points. Its count includes its share of the bonds, so a formally empty shell has one too.", "What a shell has below the lowest energy that is counted, as in the 2s bands of N, O and F, is left out, so its count can be short.", "Energies are from the valence-band top, and states are counted down to −12 eV. A shell may have gaps between its marks, so its centre is a mean and needn't be a level. Weight in a distant band can pull a mark far out, and the centre too.", "The shares of the highest filled and the lowest empty state are means over any states that are degenerate with them. Those within 0.3 eV can differ, since a flatter band nearby can outweigh that state.", "The rest of the states lies in shells that aren't named, such as most elements' outer s, or in no orbital, as between the atoms. Most metals' empty p shells aren't projected on, so their neighbours' counts and shares take in part of that weight.", "The empty d shell of Sr is projected on for the shares, and not for the counts.", "The d shell of Sr is wide enough to take in part of the neighbours' states, so its weight in the filled states can be too high.", "The remaining notes are on the crystal's structure and ground state.", "The gap in r²SCAN+rVV10 is typically 20 to 30% too narrow, by our tests."], "values": {"filled_shells": {"H 1s": {"electrons_per_atom": 0.5, "centre_eV": -5.89, "lower_mark_eV": -9.1, "upper_mark_eV": -3.1}, "C 2p": {"electrons_per_atom": 2.4, "centre_eV": -4.88, "lower_mark_eV": -9.7, "upper_mark_eV": -0.7}, "O 2p": {"electrons_per_atom": 4.8, "centre_eV": -2.96, "lower_mark_eV": -6.7, "upper_mark_eV": -0.4}}, "shares_within_0.3_eV_of_the_valence_band_top_percent": {"O 2p": 74, "C 2p": 23, "Sr 4d": 1, "the rest": 2}, "shares_within_0.3_eV_of_the_conduction_band_bottom_percent": {"C 2p": 72, "O 2p": 22, "Sr 4d": 2, "the rest": 4}, "shares_of_the_highest_filled_state_percent": {"O 2p": 65, "C 2p": 33, "the rest": 1}, "shares_of_the_lowest_empty_state_percent": {"C 2p": 72, "O 2p": 21, "Sr 4d": 3, "the rest": 3}}, "structure": {"cell": {"a": 8.129, "b": 17.198, "c": 7.614, "beta": 98.36}, "sites": [["Sr", "4e", 0, 0.1682, 0.25], ["Sr", "4e", 0, 0.7785, 0.25], ["H", "8f", 0.0597, 0.0229, 0.8366], ["H", "8f", 0.2245, 0.0254, 0.584], ["C", "8f", 0.0532, 0.423, 0.4778], ["C", "8f", 0.1046, 0.4378, 0.977], ["C", "8f", 0.1151, 0.3427, 0.4444], ["C", "8f", 0.1551, 0.486, 0.4558], ["C", "8f", 0.2288, 0.3778, 0.9438], ["O", "4e", 0, 0.0128, 0.25], ["O", "8f", 0.0106, 0.2878, 0.4414], ["O", "8f", 0.1288, 0.1183, 0.9625], ["O", "8f", 0.1998, 0.3318, 0.8142], ["O", "8f", 0.236, 0.1645, 0.5795]], "relaxed_in": "r²SCAN+rVV10", "starting_structure": "a measured one from the Crystallography Open Database"}, "ground_state": {"method": "r²SCAN+rVV10", "program": "our DFT code", "energy_above_hull_meV_per_atom": 137, "magnetic_order": "none"}, "run_times": {"this_property": ["Our DFT code, r²SCAN+rVV10 single point with density of states, 2 runs (50 atoms, 4×4×4 k-mesh, 8×8×8 k-mesh for the density of states): 2.3 to 3.0 min each on 16 vCPUs (AMD EPYC).", "Of these, the runs added for the analysis of the shells (methods run: r²SCAN+rVV10) used 37 vCPU-minutes.", "Of these, the runs added for the analysis of the band edges (methods run: r²SCAN+rVV10) used 48 vCPU-minutes.", "A calculation may also rest on runs that weren't added for it."]}}